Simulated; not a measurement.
{"formula": "C18H8N4Se2Te2", "space_group": "P-1", "property": "electric field gradients and quadrupole couplings", "method": {"name": "r²SCAN+rVV10", "program": "dft", "known_error": "In our tests on 74 crystals, 83 quadrupole couplings of various elements lay typically 10% from the measured ones, and within 25% four times in five, though small ones can be far off."}, "notes": ["The gradients are for atoms at rest. Vzz is the tensor's principal value of largest size. A coupling is the size of eQVzz/h, for the isotope's tabulated quadrupole moment Q (Stone, IAEA, INDC(NDS)-0833, 2021). A site's number counts its element's sites in the structure's order.", "Spin–orbit coupling is left out, which can move the gradients at and beside Te. In our tests it moved some heavy elements' by next to nothing, and Bi's in Bi₂Se₃ by over half.", "Our tests had no ²H, and no ¹⁴N in a molecule. Where water or a CH₃, NH₃ or NH₄ group turns, a measured coupling is an average, and can be far smaller."], "caution": "Some of these results are doubtful; see the notes after them.", "structure": {"cell": {"a": 3.827, "b": 7.347, "c": 16.066, "alpha": 86.84, "beta": 82.82, "gamma": 81.11}, "sites": [["C", "2i", 0.05, 0.0007, 0.0394], ["C", "2i", 0.0602, 0.6837, 0.4892], ["C", "2i", 0.0879, 0.3928, 0.5709], ["C", "2i", 0.1529, 0.5787, 0.5623], ["C", "2i", 0.1772, 0.1207, 0.1922], ["C", "2i", 0.2466, 0.9383, 0.2061], ["C", "2i", 0.3113, 0.6559, 0.6245], ["C", "2i", 0.3913, 0.8372, 0.6185], ["C", "2i", 0.4088, 0.555, 0.6969], ["H", "2i", 0.1084, 0.8254, 0.4808], ["H", "2i", 0.1606, 0.3092, 0.6255], ["H", "2i", 0.1985, 0.2194, 0.2383], ["H", "2i", 0.326, 0.878, 0.2651], ["N", "2i", 0.4683, 0.9844, 0.6167], ["N", "2i", 0.4936, 0.4779, 0.7581], ["Te", "2i", 0.2136, 0.7649, 0.112], ["Se", "2i", 0.0463, 0.2264, 0.0902]], "relaxed_in": "r²SCAN+rVV10", "starting_structure": "a measured one from the Crystallography Open Database"}, "values": {"sites": {"C1": {"Vzz_1e21_V_per_m2": -1.79, "asymmetry": 0.76}, "C2": {"Vzz_1e21_V_per_m2": 2.96, "asymmetry": 0.37}, "C3": {"Vzz_1e21_V_per_m2": 2.92, "asymmetry": 0.36}, "C4": {"Vzz_1e21_V_per_m2": 3.13, "asymmetry": 0.41}, "C5": {"Vzz_1e21_V_per_m2": -2.5, "asymmetry": 0.05}, "C6": {"Vzz_1e21_V_per_m2": -2.37, "asymmetry": 0.32}, "C7": {"Vzz_1e21_V_per_m2": 1.87, "asymmetry": 0.94}, "C8": {"Vzz_1e21_V_per_m2": -3.36, "asymmetry": 0.05}, "C9": {"Vzz_1e21_V_per_m2": -3.62, "asymmetry": 0.14}, "H1": {"Vzz_1e21_V_per_m2": 2.81, "asymmetry": 0.08, "isotope": "2H", "quadrupole_coupling_size_MHz": 0.194, "highest_NQR_line_MHz": 0.149}, "H2": {"Vzz_1e21_V_per_m2": 2.83, "asymmetry": 0.08, "isotope": "2H", "quadrupole_coupling_size_MHz": 0.195, "highest_NQR_line_MHz": 0.15}, "H3": {"Vzz_1e21_V_per_m2": 2.87, "asymmetry": 0.06, "isotope": "2H", "quadrupole_coupling_size_MHz": 0.199, "highest_NQR_line_MHz": 0.152}, "H4": {"Vzz_1e21_V_per_m2": 2.83, "asymmetry": 0.05, "isotope": "2H", "quadrupole_coupling_size_MHz": 0.196, "highest_NQR_line_MHz": 0.149}, "N1": {"Vzz_1e21_V_per_m2": -7.49, "asymmetry": 0.51, "Vzz_axis": "towards a neighbouring C", "isotope": "14N", "quadrupole_coupling_size_MHz": 3.7, "highest_NQR_line_MHz": 3.25}, "N2": {"Vzz_1e21_V_per_m2": -6.4, "asymmetry": 0.62, "Vzz_axis": "towards a neighbouring C", "isotope": "14N", "quadrupole_coupling_size_MHz": 3.16, "highest_NQR_line_MHz": 2.87}, "Te": {"Vzz_1e21_V_per_m2": 59.0, "asymmetry": 0.96}, "Se": {"Vzz_1e21_V_per_m2": -38.8, "asymmetry": 0.91}}}, "ground_state": {"method": "r²SCAN+rVV10", "program": "dft", "energy_above_hull_meV_per_atom": 453, "magnetic_order": "none"}, "notes_on_the_results": {"notes": ["By Löwdin's projections, N1's p orbital along the axis of Vzz holds 1.48 electrons, and the two across it 1.12 each on average; N2's p orbital along the axis of Vzz holds 1.48 electrons, and the two across it 1.16 each on average. These counts move charge from anions to cations, so they compare only between sites with like neighbours, and to about 0.03 electron. In our tests such counts followed large changes of a gradient, but not always those of about 10%.", "At C1, C2, C3, C4, C5, C6, C7, C8, C9, H1, H2, H3, H4, Te and Se, a coarser mesh of k-points may change the gradient by up to a quarter, or by 0.04 × 10²¹ V/m² where it is small.", "Where the asymmetry is near 1, Vzz's sign and axis say little.", "The remaining notes are on the crystal's structure and ground state.", "The ground state's bands, in r²SCAN+rVV10, touch or overlap only slightly, and that functional can close a real gap."]}, "run_times": {"this_property": ["r²SCAN+rVV10 single point with electric field gradients, 2 runs (34 atoms): 35 s (132 k-points) and 66 s (280 k-points) on 16 vCPUs (Intel Xeon).", "r²SCAN+rVV10 single point (34 atoms, 220 k-points): 93 s on 16 vCPUs (Intel Xeon).", "Together these used 52 vCPU-minutes."]}}